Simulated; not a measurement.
{"formula": "Ir2CuZn3", "space_group": "Cmmm", "property": "orbital make-up of the electronic states", "method": {"name": "r²SCAN, with Löwdin's projections of the states", "program": "our DFT code", "known_error": "In our tests on 61 crystals, our DFT code and VASP agreed within 0.05 eV on a centre and 1 point on a share nine times in ten, but another choice of orbitals often changes a share by 10 to 60% of itself, and typically moves a centre by 0.1 eV, or by 0.3 for an early metal's d and 0.7 for a metal's p."}, "notes": ["Our DFT code projects the states on free atoms' orbitals, made orthogonal by Löwdin's method, and our own script averages over energy, so counts and shares are approximate.", "A shell's centre is the mean energy of the middle 80% of its filled states, over all its element's atoms, and its marks are the means around their 10% and 90% points. Its count includes its share of the bonds, so a formally empty shell has one too.", "In our tests against measurement (in arXiv:1505.05245 and arXiv:2007.11150), r²SCAN put the d states of Zn and Cd 1.6 to 3.2 eV too high.", "Energies are from the Fermi level, and states are counted down to −12 eV, or −17 for Zn 3d. A shell may have gaps between its marks, so its centre is a mean and needn't be a level. Weight in a distant band can pull a mark far out, and the centre too.", "Densities of states are of both spins, and are converged to about 5%, except beside narrow peaks and in dips. Those at the Fermi level are averaged over about 0.1 eV, so beside a steep edge they take in its tail.", "These states are calculated without spin–orbit coupling, which would split Ir 5d."], "caution": "Some of these results are doubtful; see the notes after them.", "values": {"filled_shells": {"Ir 5d": {"electrons_per_atom": 8.5, "centre_eV": -2.64, "lower_mark_eV": -5.9, "upper_mark_eV": -0.9}, "Cu 3d": {"electrons_per_atom": 9.8, "centre_eV": -3.25, "lower_mark_eV": -4.5, "upper_mark_eV": -2.2}, "Zn 3d": {"electrons_per_atom": 10.0, "centre_eV": -7.32, "lower_mark_eV": -7.8, "upper_mark_eV": -6.3}}, "states_at_the_fermi_level_per_eV_per_atom": 0.16, "mean_states_per_eV_per_atom_in_ranges_from_the_fermi_level": {"−1.5 to 0 eV": 0.61, "−0.3 to 0 eV": 0.2, "0 to 0.3 eV": 0.18, "0 to 1.5 eV": 0.31}, "shares_at_the_fermi_level_percent": {"Ir 5d": 49, "Cu 3d": 4, "Zn 3d": 3, "the rest": 44}, "states_at_the_fermi_level_per_eV_per_atom_of_its_element": {"Ir 5d": 0.23, "Cu 3d": 0.034, "Zn 3d": 0.01}}, "structure": {"cell": {"a": 4.124, "b": 12.438, "c": 3.1}, "sites": [["Ir", "4i", 0, 0.3398, 0], ["Cu", "2a", 0, 0, 0], ["Zn", "2c", 0.5, 0, 0.5], ["Zn", "4j", 0, 0.1682, 0.5]], "relaxed_in": "r²SCAN", "starting_structure": "a calculated one from the Alexandria database"}, "ground_state": {"method": "r²SCAN", "program": "our DFT code", "energy_above_hull_meV_per_atom": 12, "magnetic_order": "none"}, "notes_on_the_results": {"notes": ["Within 1.5 eV of the Fermi level the density of states, per eV and atom and averaged over about 0.1 eV, is highest (1.05) at the lower end of that range. Within 1.5 eV of the Fermi level it is lowest (0.16) at the Fermi level.", "The rest of the states lies in shells that aren't named, such as most elements' outer s, or in no orbital, as between the atoms. At the Fermi level it is so large that the named shells are a poor description. Most metals' empty p shells aren't projected on, so their neighbours' counts and shares take in part of that weight."]}, "run_times": {"this_property": ["Our DFT code, r²SCAN single point with density of states (6 atoms, 891 k-points, 6,069-point k-mesh for the density of states): 21 s on 16 vCPUs (AMD EPYC)."]}}